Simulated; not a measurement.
{"formula": "VCo2Ni", "space_group": "P4/mmm", "property": "optical response and colour of a metal", "method": {"name": "r²SCAN", "program": "dft", "known_error": "In our tests on 21 metals, its reflectance near 633 nm missed the measured one by 4 percentage points in the median, but by 19 to 28 in copper, TiN and AuAl₂, and in an earlier test by 38 in VN."}, "notes": ["The spectrum is that of independent particles, without local fields or spin–orbit coupling. The free electrons' damping isn't calculated, but taken as 0.1 eV. The transitions between bands are smeared by 0.1 eV, and their lifetimes, which would smooth peaks and dips, are left out.", "A reflectance is a flat surface's at normal incidence, and the colour is that of its mirror reflection in daylight. They and ε are means over polarisations. The film is free-standing and has that mean ε, and the sunlight is AM1.5G. The sphere is far smaller than the wavelength, and a value for a range is a mean over photon energy.", "These are the figures of the magnetic order that is given, and can change much with that order. The plasma energy and colour can be far off if the moments are false.", "The lowest plasmon is taken as the first energy at which ε₁ rises through zero with an ε₂ under 2, or under 5 if that zero is sharp. The strongest peak of energy loss can lie far higher. Over 8 eV ε₁ often grazes zero, so the plasmon can be many eV wide, and another zero could have counted. Its energy hasn't been tested against measurement.", "The remaining notes are on the crystal's structure and ground state.", "r²SCAN puts the magnetic metals Cr, Fe and Co too low in energy beside many of their compounds, so one that has been made can seem unstable, most of all where that element is among its competing phases.", "r²SCAN can give a metal moments that are too large, or that the real one lacks, and can choose the wrong order."], "caution": "The crystal's structure or ground state is in some doubt; see the notes after the results.", "structure": {"cell": {"a": 3.533, "c": 3.485}, "sites": [["V", "1a", 0, 0, 0], ["Co", "2e", 0, 0.5, 0.5], ["Ni", "1c", 0.5, 0.5, 0]], "relaxed_in": "r²SCAN", "starting_structure": "a calculated one from the Alexandria database"}, "values": {"unscreened_plasma_energy_of_free_electrons_eV": 3.83, "least_unscreened_plasma_energy_over_polarisations_eV": 3.72, "polarisation_of_plasmon_and_onset": "none, as they are those of the mean ε", "lowest_plasmon_eV": 11.88, "interband_onset_eV": null, "reflectance_percent": {"450 nm": 68, "550 nm": 67, "633 nm": 69, "650 nm": 69}, "permittivity_at_633_nm": {"ε1": -5.2, "ε2": 51}, "interband_ε2": {"0.5 eV": 33, "0.75 eV": 48, "1 eV": 48, "1.25 eV": 55, "1.5 eV": 58, "2 eV": 49, "3 eV": 27, "5 eV": 6.4}, "plasmonic_quality_−ε1/ε2_at_633_nm": 0.1, "colour_CIELAB": {"L*": 86, "a*": 1, "b*": 0, "C*": 1}, "sunlight_absorbed_by_an_opaque_piece_percent": 33, "daylight_through_a_10_nm_film_percent": 8, "width_of_hyperbolic_range_eV": 0.0, "absorption_of_a_small_sphere_in_water_um2_per_um3": {"400 to 700 nm": 7.1, "700 to 1350 nm": 2.1}, "mean_interband_ε2_from_800_to_2500_nm": 49}, "ground_state": {"method": "r²SCAN", "program": "dft", "energy_above_hull_meV_per_atom": 21, "magnetic_order": "ferrimagnetic"}, "notes_on_the_results": {"notes": ["The free electrons' plasma energy is 3.83 eV (3.9 across c and 3.7 along c). The mean ε₁ first rises through zero at 0.44 eV, but with an ε₂ of 45 that is too damped to count as a plasmon. The lowest zero that is sharp, or has little loss, is the plasmon at 11.88 eV.", "Up to 8 eV, the mean ε₂ of the transitions between bands has local peaks of 59 at 1.6 eV and 5.8 at 6.8 eV. It is already over 1 at 0.3 eV, the lowest energy that is looked at, so no onset is given. A clear window, in which it stays under 1 just above the plasmon, is looked for only where the plasmon lies under 5 eV.", "The absorption of a small sphere of it in water has no strong, clear peak between 0.5 and 5 eV, but rises to 72 μm² per μm³ by 5 eV. The sphere's plasmon needs ε₁ near −3.5 and a small ε₂.", "The remaining notes are on the crystal's structure and ground state.", "Another structure of this formula, one from the Materials Project in space group R-3m, lies 7 meV per atom below the crystal."]}, "run_times": {"this_property": ["r²SCAN single point with independent-particle optics (4 atoms, 4,732 k-points, 2,366-point k-mesh for the optics, 71 bands, k·p interpolation between the k-points, spin-polarised): 1.7 min on 4 vCPUs (AMD EPYC)."]}}